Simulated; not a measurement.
{"material": "amorphous As₃₂Sn₇Te₆₁", "family": "infrared chalcogenide glasses", "design": {"base": "Te", "second": "As", "second_percent": 32, "third": "Sn", "third_percent": 7, "fourth": null, "fourth_percent": 0}, "nominal_atomic_percent": {"As": 32.0, "Sn": 7.0, "Te": 61.0}, "method": "One cell of this glass, which learned potentials quenched from the melt and DFT then relaxed. One cell's values scatter about the glass's. The melts were cooled under a load, which was chosen to bring six trial glasses near their measured densities. So fast a quench leaves more disorder than a real glass has, and the composition may really crystallise or unmix. VASP then calculated the cells in r²SCAN+rVV10 at one k-point, without spin. A cell counts as relaxed if no force is over 0.15 eV/Å. A learned potential proposes how the ions follow a strain or a field, and directions in which it slides are pinned. That can leave one cell's modulus a fifth too high. The moduli are Voigt's averages, an upper bound. Neighbours are counted within 0.4 Å of the sum of their covalent radii but not across four-membered rings, and their means are over the atoms. The mean bond length averages each kind of bond's median. The formation energy is from the elements' crystals and molecules, whose runs had their own cutoff and k-meshes, with no correction. The electrons' responses are plain r²SCAN's. The spectrum is of independent electrons on a finer mesh, with the empty bands raised by HSE06's shift. Tauc's line is fitted where α is 100,000 to 400,000 per cm. The index is at 1550 nm, from that spectrum alone. The index leaves out the defects' absorption, below the Tauc gap or under 0.25 eV in r²SCAN. A nearly gapless cell's index can be a fifth from the others'.", "check_against_measurements": {"summary": "Against measurements on chalcogenide films and glasses, this method's mean error, and its root-mean-square error in a change, were: density 3% low and 4% (32 cases, and 1 with no value); Young's modulus 14% low and 20% (32 cases); index 7% high and 11% (18 cases); dielectric constant κ 4% high and 24% (8 cases, and 2 with no value); Tauc gap 22% low and 29% (27 cases). Over amorphous materials of all sorts, they were 1% high and 2% for 50 bond lengths, and 1% high and 13% for 53 coordination numbers. Between like materials the Tauc gap did no better than predicting no change. There were too few cases to judge dielectric constant κ. No formation energy or thermal conductivity was compared.", "properties": {"density": {"bar": "met", "least_change_taken_as_resolved": "10%"}, "Young's modulus": {"bar": "missed, with an error in a change of 20%, against a bar of 13% and 44% for predicting no change", "least_change_taken_as_resolved": "22%"}, "refractive index": {"bar": "missed, with an error in a change of 11%, against a bar of 3.5% and 22% for predicting no change", "least_change_taken_as_resolved": "13%"}, "mean bond length": {"bar": "missed, with an error in a change of 2.7% among films, against a bar of 2% and 22% for predicting no change", "least_change_taken_as_resolved": "4%"}, "mean coordination number": {"bar": "missed, with an error in a change of 13% (15% among films), against a bar of 10% and 69% for predicting no change", "least_change_taken_as_resolved": "17%"}}, "failed": {"Tauc gap, between like materials": "an error in a change of 29%, against a bar of 9% and 24% for predicting no change"}}, "atoms_in_the_cell": {"As": 32, "Sn": 7, "Te": 61}, "density_g_per_cm3": 5.584, "youngs_modulus_gpa": 21.797, "mean_coordination": 2.6, "mean_bond_length_angstrom": 2.744, "formation_energy_ev_per_atom": 0.079, "bulk_modulus_gpa": 17.661, "shear_modulus_gpa": 8.42, "failures": [], "structure_from_the_learned_potential": {"cubic_cell_side_angstrom": 14.717, "positions_angstrom": {"As": [[0.704, 7.067, 12.964], [7.591, 10.303, 9.17], [0.708, 0.785, 8.121], [5.974, 10.999, 6.043], [14.64, 12.611, 2.832], [9.863, 1.229, 7.957], [9.32, 9.745, 2.491], [12.532, 11.7, 3.81], [3.086, 3.039, 6.438], [9.264, 12.067, 8.867], [7.73, 9.473, 6.799], [5.227, 4.184, 7.006], [12.478, 5.52, 1.307], [6.886, 10.35, 2.466], [7.097, 12.126, 4.168], [13.312, 1.704, 11.197], [7.275, 3.948, 14.388], [13.143, 3.191, 9.19], [14.673, 1.958, 1.871], [5.762, 5.299, 1.114], [3.63, 10.784, 13.2], [9.289, 9.923, 0.019], [12.92, 1.918, 3.681], [4.739, 4.111, 9.412], [7.048, 7.359, 0.642], [14.46, 2.402, 5.548], [13.158, 1.434, 7.455], [1.858, 9.687, 2.128], [0.527, 0.288, 10.552], [5.021, 13.459, 3.752], [2.877, 6.849, 4.877], [0.034, 10.949, 0.969]], "Sn": [[7.264, 6.644, 8.851], [6.892, 7.012, 4.729], [4.194, 6.166, 12.377], [11.516, 8.738, 7.984], [4.635, 2.26, 3.042], [3.153, 14.516, 0.412], [11.194, 14.201, 12.353]], "Te": [[12.905, 9.233, 1.752], [0.628, 13.932, 13.636], [2.227, 2.208, 11.287], [12.155, 3.301, 14.664], [9.868, 2.735, 1.738], [0.934, 8.432, 7.949], [5.689, 0.725, 5.355], [7.266, 4.012, 10.223], [6.555, 13.011, 7.8], [14.513, 7.595, 3.462], [13.936, 9.191, 12.384], [9.776, 2.27, 5.511], [11.453, 10.916, 10.183], [7.456, 11.805, 0.305], [4.659, 6.758, 6.927], [8.892, 5.401, 6.529], [1.896, 0.607, 3.141], [0.537, 13.043, 7.257], [7.386, 1.163, 8.674], [14.03, 4.934, 5.986], [5.273, 2.869, 12.964], [12.447, 13.496, 9.746], [2.651, 4.29, 4.112], [13.748, 9.619, 6.302], [2.801, 8.069, 14.199], [4.444, 8.037, 3.193], [9.569, 1.932, 12.237], [1.771, 6.289, 10.725], [4.134, 13.539, 12.39], [5.973, 14.643, 1.598], [13.176, 6.827, 9.509], [12.29, 13.485, 5.775], [6.811, 4.346, 3.325], [3.314, 2.825, 0.206], [9.613, 14.21, 5.114], [3.662, 11.433, 1.062], [11.867, 7.734, 13.436], [7.853, 6.187, 13.119], [14.507, 3.525, 12.666], [3.838, 11.134, 9.177], [0.344, 5.645, 1.513], [1.71, 11.177, 4.303], [1.385, 4.424, 7.924], [10.67, 12.911, 2.312], [6.737, 14.593, 12.207], [5.034, 8.281, 10.615], [6.067, 9.883, 12.691], [3.333, 13.232, 7.31], [9.05, 7.095, 2.359], [11.327, 5.914, 11.308], [11.434, 11.448, 14.656], [9.927, 10.862, 6.37], [9.2, 8.38, 10.127], [10.502, 3.383, 9.369], [11.942, 4.39, 3.701], [13.431, 14.593, 0.731], [1.306, 10.39, 9.895], [8.688, 12.557, 11.734], [9.007, 0.738, 0.042], [4.123, 1.575, 9.235], [10.825, 7.115, 5.644]]}}, "structure_relaxed_by_dft": {"cubic_cell_side_angstrom": 14.85, "positions_angstrom": {"As": [[0.707, 7.074, 13.102], [7.586, 10.232, 9.202], [0.706, 0.818, 8.142], [6.139, 11.181, 6.107], [14.747, 12.737, 2.747], [9.921, 1.208, 7.999], [9.406, 9.827, 2.667], [12.658, 11.787, 3.725], [2.992, 3.176, 6.54], [9.069, 12.206, 9.085], [7.914, 9.645, 6.785], [5.186, 4.268, 7.08], [12.654, 5.584, 1.241], [6.969, 10.436, 2.64], [7.229, 12.332, 4.229], [13.402, 1.777, 11.175], [7.414, 3.925, 14.564], [13.25, 3.244, 9.152], [14.691, 2.045, 1.78], [5.883, 5.25, 1.251], [3.519, 10.608, 13.389], [9.332, 9.865, 0.174], [12.94, 1.989, 3.628], [4.794, 4.147, 9.515], [7.146, 7.385, 0.824], [14.55, 2.394, 5.507], [13.279, 1.42, 7.466], [1.927, 9.908, 2.255], [0.507, 0.336, 10.589], [5.094, 13.525, 3.724], [2.923, 6.919, 4.893], [0.104, 10.997, 0.922]], "Sn": [[7.276, 6.678, 8.964], [6.841, 7.027, 4.799], [4.465, 6.182, 13.039], [11.657, 8.982, 8.202], [4.693, 2.226, 3.064], [3.199, 14.708, 0.276], [11.253, 14.292, 12.323]], "Te": [[13.154, 9.255, 1.755], [0.634, 14.319, 13.665], [2.188, 2.235, 11.376], [12.304, 3.395, 14.656], [9.983, 2.686, 1.673], [0.93, 8.536, 7.851], [5.61, 0.639, 5.427], [7.338, 4.038, 10.278], [6.77, 13.246, 7.865], [14.672, 7.63, 3.506], [14.125, 9.147, 12.274], [9.913, 2.25, 5.553], [11.619, 11.05, 10.498], [7.431, 11.709, 0.341], [4.673, 6.853, 7.063], [8.897, 5.608, 6.634], [1.889, 0.726, 2.97], [0.653, 13.172, 7.338], [7.447, 1.176, 8.816], [14.033, 4.92, 5.94], [5.365, 3.019, 13.056], [12.275, 13.579, 9.594], [2.736, 4.365, 4.18], [13.81, 9.809, 6.397], [2.637, 8.218, 14.493], [4.437, 7.975, 3.117], [9.681, 1.91, 12.351], [2.101, 6.042, 11.157], [4.281, 13.647, 12.501], [6.012, 14.769, 1.566], [13.291, 6.859, 9.471], [12.694, 13.824, 5.469], [6.965, 4.335, 3.46], [3.379, 2.863, 0.174], [9.94, 14.372, 5.078], [3.666, 11.584, 1.004], [11.964, 7.887, 13.345], [8.046, 6.231, 13.442], [14.516, 3.711, 12.609], [3.887, 11.256, 9.345], [0.399, 5.646, 1.616], [1.669, 11.444, 4.371], [1.306, 4.701, 7.879], [10.786, 12.939, 2.178], [6.811, 14.788, 12.484], [4.952, 8.046, 10.901], [5.991, 9.742, 12.935], [3.429, 13.364, 7.503], [9.077, 7.167, 2.644], [11.357, 6.022, 11.208], [11.45, 11.412, 14.722], [10.11, 11.091, 6.626], [9.27, 8.409, 10.163], [10.576, 3.357, 9.419], [11.96, 4.507, 3.588], [13.51, 14.777, 0.665], [1.379, 10.384, 9.906], [8.652, 12.641, 11.985], [9.217, 0.609, 0.009], [4.143, 1.617, 9.377], [10.962, 7.27, 5.915]]}}, "run_times": ["melt and quench on a learned NEP in LAMMPS, and an anneal on PET-MAD-S 1.6, 6 runs (100 atoms): 1,003 to 1,765 s each on 4 vCPUs (AMD EPYC).", "r²SCAN+rVV10 relaxation in VASP, 6 runs (100 atoms): 728 to 1,794 s each on 16 vCPUs (AMD EPYC).", "r²SCAN response to a field in VASP, with no result, 3 runs: 73 to 12,685 s each on 16 vCPUs (AMD EPYC, Intel Xeon).", "r²SCAN+rVV10 elastic constants in VASP, 6 runs (100 atoms): 1,165 to 2,576 s each on 16 vCPUs (AMD EPYC).", "HSE06 levels in VASP, 4 runs (100 atoms): 221 to 476 s each on 16 vCPUs (AMD EPYC).", "r²SCAN optical spectrum in VASP, 4 runs (100 atoms): 683 to 1,313 s each on 16 vCPUs (AMD EPYC).", "r²SCAN response to a field in VASP (100 atoms): 1,717 s on 16 vCPUs (Intel Xeon).", "r²SCAN+rVV10 force constants in VASP (100 atoms): 886 s on 16 vCPUs (AMD EPYC)."]}